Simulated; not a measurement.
{"formula": "CdNi(TeO3)2", "space_group": "P1", "property": "altermagnetism and spin splitting", "method": {"name": "r²SCAN+U (U = 2.4 eV on Ni)", "program": "dft", "known_error": "Its classing of a given order agreed with a second analysis for all 137 antiferromagnets in our tests, so it is as sure as the calculated order and structure."}, "notes": ["These values belong to the calculated collinear order, which may well not be the real one, and another order would have others.", "The values leave out spin–orbit coupling.", "The remaining notes are on the crystal's structure and ground state.", "In our tests on oxides of divalent Mn or Ni, the gap in r²SCAN with a U was mostly too narrow, by up to 1.8 eV.", "r²SCAN+U can choose the wrong magnetic order, or give one to a crystal that really has none."], "structure": {"cell": {"a": 5.268, "b": 5.612, "c": 5.929, "alpha": 118.39, "beta": 91.36, "gamma": 112.64}, "sites": [["Cd", "1a", 0, 0, 0], ["Ni", "1a", 0.5722, 0.1037, 0.5757], ["Te", "1a", 0.2328, 0.4571, 0.6608], ["Te", "1a", 0.7145, 0.4746, 0.1948], ["O", "1a", 0.2225, 0.0902, 0.3931], ["O", "1a", 0.4296, 0.1011, 0.9095], ["O", "1a", 0.4712, 0.6315, 0.3813], ["O", "1a", 0.6136, 0.5568, 0.8341], ["O", "1a", 0.7909, 0.2498, 0.3393], ["O", "1a", 0.9647, 0.2389, 0.7982]], "relaxed_in": "r²SCAN+U (U = 2.4 eV on Ni)", "starting_structure": "a calculated one from the Alexandria database"}, "values": {"is_altermagnet": false, "largest_spin_moment_within_a_sphere_μB": 1.71}, "ground_state": {"method": "r²SCAN+U", "program": "dft", "energy_above_hull_meV_per_atom": 96, "magnetic_order": "antiferromagnetic"}, "notes_on_the_results": {"notes": ["In the calculated order, spins are opposed in all of the Ni–Ni pairs at 5.27 Å and in all at 5.61 Å. The real crystal's pattern can be another.", "It isn't an altermagnet, since a translation takes one spin's atoms to the other's, which makes the two spins' bands the same at every k-point. None of the orders that were searched is one."]}}